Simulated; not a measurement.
{"material": "amorphous Be₀.₅Lu₀.₅O₀.₇₆N₀.₃₃ on Si", "family": "amorphous insulators on silicon, germanium and other cubic channels", "design": {"channel": "Si", "host": "Be", "guest": "Lu", "share": 0.5, "nitrogen": 0.3}, "what": "one periodic stack of amorphous Be₀.₅Lu₀.₅O₀.₇₆N₀.₃₃ and Si(001), with two interfaces", "formula": "Be33Lu33N25O61Si88", "method": "A stack is periodic, with two abrupt interfaces on Si(001), and has no native oxide, interlayer, hydrogen or fixed charge. The insulator has just enough extra anions to take the electrons of the faces' cut bonds. The insulator was melted and quenched between the faces by the learned potential PET-MAD, with every mass set to 25 u, under restraints that keep the channel whole, its back bonds free of anions, the anions apart and the film unpolarised. Then r²SCAN relaxed it for up to about eight steps at one k-point, with the channel's inner planes held, and lined up the two sides by the potentials at their atoms. The insulator's edges are medians over 6 cells of the glass alone, which PET-MAD quenched and r²SCAN relaxed. They are from PBE0 with 1/ε∞ of exact exchange, in one snapshot of PET-MAD's zero-point and 300 K vibrations. The channel's edges are HSE06's at r²SCAN's lattice, with the valence edge raised as spin–orbit coupling raises r²SCAN's. The code is our DFT code, but for the channel's lattice and spin–orbit shift and the glass's ε∞, which are VASP's.", "check_against_measurements": {"summary": "This method failed its check, against internal photoemission from one group on 12 channels and photoemission from seven groups on silicon. Between channels, a change in the insulator's conduction edge over the channel's valence edge was 0.68 eV off (root mean square), where 0.5 was allowed and predicting no change gives 0.70. A change of insulator was 0.69 eV off for electrons, against 0.64, and 0.87 for holes, against 0.92. Without silica, both were about twice as far off as predicting no change. Against internal photoemission, the conduction edges of insulators other than silica lay 0.5 eV too low on silicon, on average, and 0.5 eV too high on germanium. Barriers for holes were 0.7 eV too high on average, and Al₂O₃'s and HfO₂'s on silicon 0.9 to 2.3 eV too high. Nine of the alloy channels weren't compared, SiGe among them. The channel's gap, which the barrier for electrons subtracts, is unchecked, as are the density, the permittivity and the bonds.", "properties": {}}, "caveats": ["The potential feels no long-range field, and it sets where the ions near the interface end up, and so the interface's dipole. Melting eight pairs again in r²SCAN moved their mean barriers by up to 0.7 eV, and the standard errors leave that out.", "A stack has a gap if r²SCAN gives it over 0.3 eV at its one k-point. The others are averaged in, and the mean is unsound if they are the majority.", "By our own rule, a cell is partly crystallised if its cations' strongest Bragg peak is over half a perfect crystal's. Glassy ones have 0.15 to 0.4 of it, and some lie between.", "The hybrid's gaps of these glasses can miss those of real films by about 2 eV either way. Silica's is 9.9 eV against a measured 8.9 (Afanas'ev and Stesmans, 2000)."], "against_photoemission": "This very pair wasn't compared. In the check's LaLuO₃ on Si, the insulator's conduction edge over the channel's valence edge is 0.12 eV below one group's measured value, and the barrier for holes is 0.21 eV above what follows from that group's gap of the insulator. In the check's Lu₂O₃ on Si, the insulator's conduction edge over the channel's valence edge is 0.32 eV below one group's measured value, and the barrier for holes is 0.57 eV above what follows from that group's gap of the insulator. Nitrogen moves the valence edge, and this design may miss by another amount.", "this_stack": {"electron_barrier_ev": 1.805, "hole_barrier_ev": 1.566, "r2scan_gap_at_one_k_point_ev": 0.058}, "mean_of_all_stacks": {"electron_barrier_ev": 1.691, "hole_barrier_ev": 1.682, "percent_with_a_gap": 50.0}, "partly_crystallised": false, "strongest_bragg_peak_of_the_cations": 0.168, "mean_atom_of_the_channel_faces": {"bonds_to_insulator_anions": 1.938, "bonds_to_insulator_cations": 0.125, "bonds_along_the_face": 0.0, "share_with_under_four_bonds": 0.0}, "largest_force_left_ev_angstrom": 0.156, "quench_ps": 14.1, "structure_from_learned_potential": {"lattice_angstrom": [[10.88, 0.0, 0.0], [0.0, 10.88, 0.0], [0.0, 0.0, 30.247]], "sites_fractional": [["Si", 0.038, 0.0082, 0.4566], ["Si", 0.2307, 0.2174, 0.4514], ["Si", 0.0393, 0.5044, 0.4573], ["Si", 0.2316, 0.7215, 0.4505], ["Si", 0.5133, 0.0246, 0.4476], ["Si", 0.7267, 0.2257, 0.4521], ["Si", 0.5178, 0.5117, 0.4497], ["Si", 0.747, 0.718, 0.4583], ["Si", 0.1312, 0.3689, 0.4064], ["Si", 0.373, 0.124, 0.4023], ["Si", 0.1264, 0.8684, 0.4059], ["Si", 0.3791, 0.6237, 0.4053], ["Si", 0.6299, 0.3723, 0.4055], ["Si", 0.8787, 0.1147, 0.4106], ["Si", 0.6349, 0.8705, 0.4118], ["Si", 0.8857, 0.6143, 0.4101], ["Si", 0.9966, 0.248, 0.3628], ["Si", 0.2485, 0.995, 0.3596], ["Si", 0.9961, 0.7475, 0.3616], ["Si", 0.2512, 0.4976, 0.3606], ["Si", 0.4992, 0.2526, 0.3597], ["Si", 0.7526, 0.9966, 0.3627], ["Si", 0.505, 0.754, 0.3622], ["Si", 0.7553, 0.5005, 0.3615], ["Si", 0.125, 0.125, 0.3147], ["Si", 0.375, 0.375, 0.3147], ["Si", 0.125, 0.625, 0.3147], ["Si", 0.375, 0.875, 0.3147], ["Si", 0.625, 0.125, 0.3147], ["Si", 0.875, 0.375, 0.3147], ["Si", 0.625, 0.625, 0.3147], ["Si", 0.875, 0.875, 0.3147], ["Si", 0.0, 0.0, 0.2698], ["Si", 0.25, 0.25, 0.2698], ["Si", 0.0, 0.5, 0.2698], ["Si", 0.25, 0.75, 0.2698], ["Si", 0.5, 0.0, 0.2698], ["Si", 0.75, 0.25, 0.2698], ["Si", 0.5, 0.5, 0.2698], ["Si", 0.75, 0.75, 0.2698], ["Si", 0.125, 0.375, 0.2248], ["Si", 0.375, 0.125, 0.2248], ["Si", 0.125, 0.875, 0.2248], ["Si", 0.375, 0.625, 0.2248], ["Si", 0.625, 0.375, 0.2248], ["Si", 0.875, 0.125, 0.2248], ["Si", 0.625, 0.875, 0.2248], ["Si", 0.875, 0.625, 0.2248], ["Si", 0.0, 0.25, 0.1798], ["Si", 0.25, 0.0, 0.1798], ["Si", 0.0, 0.75, 0.1798], ["Si", 0.25, 0.5, 0.1798], ["Si", 0.5, 0.25, 0.1798], ["Si", 0.75, 0.0, 0.1798], ["Si", 0.5, 0.75, 0.1798], ["Si", 0.75, 0.5, 0.1798], ["Si", 0.125, 0.125, 0.1349], ["Si", 0.375, 0.375, 0.1349], ["Si", 0.125, 0.625, 0.1349], ["Si", 0.375, 0.875, 0.1349], ["Si", 0.625, 0.125, 0.1349], ["Si", 0.875, 0.375, 0.1349], ["Si", 0.625, 0.625, 0.1349], ["Si", 0.875, 0.875, 0.1349], ["Si", 0.9966, 0.0027, 0.092], ["Si", 0.2517, 0.2477, 0.0901], ["Si", 0.9949, 0.505, 0.0871], ["Si", 0.2477, 0.7525, 0.0885], ["Si", 0.4977, 0.0008, 0.0886], ["Si", 0.7416, 0.2583, 0.0903], ["Si", 0.4927, 0.509, 0.0901], ["Si", 0.7568, 0.7425, 0.0884], ["Si", 0.1288, 0.3782, 0.0477], ["Si", 0.3708, 0.1242, 0.0415], ["Si", 0.1186, 0.8817, 0.0463], ["Si", 0.3728, 0.6323, 0.0417], ["Si", 0.6161, 0.3869, 0.0453], ["Si", 0.8706, 0.131, 0.0497], ["Si", 0.6293, 0.872, 0.048], ["Si", 0.8718, 0.6213, 0.0345], ["Si", 0.0127, 0.2384, 0.007], ["Si", 0.2103, 0.026, 0.9969], ["Si", 0.9776, 0.7883, 0.996], ["Si", 0.2606, 0.4852, 0.9989], ["Si", 0.4728, 0.2815, 0.0003], ["Si", 0.7698, 0.9855, 0.0056], ["Si", 0.5222, 0.7448, 0.9978], ["Si", 0.7033, 0.5232, 0.9908], ["O", 0.0821, 0.5722, 0.91], ["Be", 0.8636, 0.1152, 0.7697], ["Lu", 0.5603, 0.5662, 0.8985], ["N", 0.0427, 0.7488, 0.5569], ["O", 0.296, 0.8764, 0.6356], ["N", 0.5978, 0.2254, 0.5891], ["Lu", 0.7314, 0.8683, 0.9153], ["Be", 0.302, 0.9433, 0.5894], ["O", 0.0295, 0.5131, 0.5994], ["O", 0.1094, 0.3342, 0.894], ["Lu", 0.9683, 0.8406, 0.6321], ["O", 0.1667, 0.9767, 0.5706], ["O", 0.6981, 0.0452, 0.9629], ["Lu", 0.632, 0.3664, 0.5417], ["Lu", 0.0246, 0.999, 0.9266], ["Be", 0.008, 0.6933, 0.8983], ["Be", 0.7147, 0.2179, 0.6167], ["Lu", 0.3961, 0.2678, 0.7428], ["Lu", 0.4456, 0.2995, 0.6321], ["O", 0.351, 0.4415, 0.7774], ["O", 0.5286, 0.4773, 0.6081], ["O", 0.7113, 0.4358, 0.9466], ["O", 0.2858, 0.3512, 0.5825], ["O", 0.4559, 0.5974, 0.8334], ["Lu", 0.1472, 0.8255, 0.7496], ["Be", 0.005, 0.2821, 0.9237], ["O", 0.2845, 0.8038, 0.7968], ["Lu", 0.654, 0.4217, 0.7318], ["Lu", 0.1865, 0.3884, 0.6444], ["N", 0.0366, 0.4463, 0.689], ["O", 0.482, 0.8408, 0.9573], ["O", 0.9432, 0.1394, 0.7229], ["O", 0.9269, 0.4878, 0.8532], ["O", 0.4368, 0.9864, 0.4923], ["Be", 0.9391, 0.7998, 0.5166], ["O", 0.7181, 0.2177, 0.8726], ["Lu", 0.6774, 0.7007, 0.6844], ["Be", 0.0862, 0.5894, 0.6939], ["O", 0.3021, 0.7808, 0.7062], ["Lu", 0.9179, 0.8534, 0.8263], ["O", 0.8282, 0.6876, 0.8078], ["Lu", 0.1835, 0.1734, 0.5512], ["Lu", 0.5632, 0.9858, 0.7525], ["O", 0.3277, 0.5305, 0.6631], ["Lu", 0.8921, 0.4327, 0.6419], ["Lu", 0.4131, 0.6468, 0.6073], ["O", 0.8008, 0.7324, 0.6276], ["N", 0.4798, 0.4809, 0.5049], ["Lu", 0.9867, 0.5761, 0.7912], ["O", 0.0962, 0.2015, 0.6218], ["O", 0.5892, 0.0023, 0.8834], ["Lu", 0.7031, 0.8086, 0.5682], ["Be", 0.2241, 0.4165, 0.798], ["O", 0.5593, 0.6814, 0.558], ["O", 0.8524, 0.9769, 0.8751], ["Be", 0.5498, 0.6111, 0.5164], ["Lu", 0.2813, 0.4573, 0.5233], ["N", 0.0988, 0.1293, 0.9809], ["Lu", 0.7414, 0.2403, 0.9408], ["Be", 0.8273, 0.6071, 0.86], ["Lu", 0.8416, 0.0641, 0.5273], ["O", 0.4508, 0.3893, 0.871], ["Be", 0.7985, 0.9258, 0.7327], ["O", 0.2442, 0.621, 0.5688], ["O", 0.5224, 0.8669, 0.806], ["Be", 0.5301, 0.8835, 0.8617], ["Be", 0.4681, 0.4497, 0.8183], ["O", 0.2729, 0.7884, 0.499], ["N", 0.5852, 0.3572, 0.7962], ["Lu", 0.3095, 0.3229, 0.9116], ["O", 0.7005, 0.539, 0.8545], ["O", 0.1606, 0.501, 0.8315], ["O", 0.4536, 0.1191, 0.7845], ["O", 0.1096, 0.6922, 0.6497], ["N", 0.7775, 0.266, 0.5034], ["O", 0.4088, 0.8792, 0.5639], ["Be", 0.1119, 0.6383, 0.5981], ["O", 0.5648, 0.5989, 0.737], ["Be", 0.1957, 0.8136, 0.6657], ["O", 0.0622, 0.7374, 0.8453], ["O", 0.9515, 0.9069, 0.7582], ["N", 0.8441, 0.2232, 0.6389], ["O", 0.6047, 0.1369, 0.4653], ["O", 0.3479, 0.0988, 0.5976], ["Be", 0.9783, 0.9771, 0.7095], ["O", 0.0591, 0.7806, 0.9471], ["O", 0.5395, 0.3045, 0.6961], ["O", 0.6202, 0.626, 0.4694], ["Be", 0.8452, 0.1291, 0.861], ["N", 0.375, 0.8844, 0.8739], ["O", 0.129, 0.0093, 0.8662], ["N", 0.9848, 0.934, 0.5031], ["N", 0.9894, 0.4313, 0.5036], ["O", 0.1648, 0.2913, 0.7862], ["O", 0.6763, 0.9677, 0.5301], ["Lu", 0.5216, 0.1964, 0.8453], ["N", 0.2416, 0.949, 0.9488], ["Be", 0.6627, 0.4972, 0.6187], ["O", 0.5154, 0.7714, 0.6536], ["N", 0.8122, 0.7272, 0.5102], ["Lu", 0.5217, 0.0503, 0.5596], ["Be", 0.7754, 0.9828, 0.6314], ["Lu", 0.7765, 0.363, 0.8262], ["Be", 0.8671, 0.1215, 0.6789], ["Be", 0.5487, 0.9166, 0.6521], ["O", 0.9361, 0.3127, 0.9677], ["Lu", 0.3423, 0.5976, 0.7278], ["Be", 0.3869, 0.8022, 0.9184], ["N", 0.2866, 0.2498, 0.6832], ["Lu", 0.6204, 0.6875, 0.8024], ["N", 0.9092, 0.1864, 0.8132], ["N", 0.8735, 0.895, 0.9778], ["O", 0.6979, 0.8207, 0.7379], ["Lu", 0.0122, 0.3125, 0.7413], ["O", 0.7458, 0.0419, 0.7618], ["Be", 0.271, 0.0032, 0.8837], ["O", 0.7216, 0.508, 0.6666], ["N", 0.29, 0.694, 0.925], ["N", 0.1339, 0.1176, 0.4767], ["Lu", 0.9142, 0.5702, 0.5459], ["Be", 0.2037, 0.8059, 0.9427], ["Lu", 0.4608, 0.0387, 0.9348], ["O", 0.8645, 0.717, 0.8935], ["Be", 0.1735, 0.6956, 0.5288], ["N", 0.8428, 0.9702, 0.6791], ["Lu", 0.0912, 0.1884, 0.8417], ["N", 0.3608, 0.3736, 0.9805], ["N", 0.1516, 0.6064, 0.4794], ["O", 0.6062, 0.7603, 0.8765], ["N", 0.1275, 0.6313, 0.7432], ["Be", 0.0646, 0.4725, 0.8731], ["O", 0.8636, 0.9667, 0.5904], ["O", 0.4706, 0.9703, 0.6894], ["Be", 0.3891, 0.8531, 0.6758], ["O", 0.2905, 0.2772, 0.497], ["Be", 0.0814, 0.8967, 0.5437], ["O", 0.9384, 0.1725, 0.9027], ["Be", 0.3838, 0.87, 0.8207], ["Be", 0.373, 0.878, 0.5154], ["Lu", 0.2213, 0.0814, 0.655], ["O", 0.5395, 0.2218, 0.9561], ["Be", 0.1935, 0.5918, 0.9391], ["O", 0.7624, 0.4725, 0.581], ["Be", 0.9184, 0.3078, 0.5161], ["Lu", 0.2585, 0.6765, 0.8504], ["N", 0.6119, 0.6392, 0.9721], ["N", 0.3452, 0.1433, 0.8888], ["Be", 0.9638, 0.1996, 0.6045], ["N", 0.1012, 0.9272, 0.6851], ["O", 0.9691, 0.2115, 0.5529], ["O", 0.8554, 0.4267, 0.7625], ["O", 0.6368, 0.9643, 0.6186]]}, "structure_after_r2scan": {"lattice_angstrom": [[10.88, 0.0, 0.0], [0.0, 10.88, 0.0], [0.0, 0.0, 30.247]], "sites_fractional": [["Si", 0.0354, 0.0072, 0.4549], ["Si", 0.2279, 0.2203, 0.4501], ["Si", 0.0401, 0.5047, 0.4571], ["Si", 0.234, 0.7201, 0.4499], ["Si", 0.5133, 0.0259, 0.4471], ["Si", 0.7295, 0.2268, 0.4516], ["Si", 0.521, 0.5119, 0.449], ["Si", 0.7473, 0.7185, 0.4578], ["Si", 0.1288, 0.3706, 0.4043], ["Si", 0.3726, 0.1257, 0.4014], ["Si", 0.1278, 0.867, 0.4051], ["Si", 0.3807, 0.6228, 0.4045], ["Si", 0.6321, 0.3726, 0.4048], ["Si", 0.879, 0.1151, 0.4091], ["Si", 0.6345, 0.8711, 0.4108], ["Si", 0.8866, 0.6152, 0.4089], ["Si", 0.9962, 0.2474, 0.3619], ["Si", 0.2483, 0.9959, 0.3596], ["Si", 0.9972, 0.7479, 0.361], ["Si", 0.2514, 0.4986, 0.3601], ["Si", 0.5001, 0.2534, 0.3595], ["Si", 0.752, 0.9972, 0.3621], ["Si", 0.5054, 0.7541, 0.3618], ["Si", 0.7558, 0.5015, 0.361], ["Si", 0.125, 0.125, 0.3147], ["Si", 0.375, 0.375, 0.3147], ["Si", 0.125, 0.625, 0.3147], ["Si", 0.375, 0.875, 0.3147], ["Si", 0.625, 0.125, 0.3147], ["Si", 0.875, 0.375, 0.3147], ["Si", 0.625, 0.625, 0.3147], ["Si", 0.875, 0.875, 0.3147], ["Si", 0.0, 0.0, 0.2698], ["Si", 0.25, 0.25, 0.2698], ["Si", 0.0, 0.5, 0.2698], ["Si", 0.25, 0.75, 0.2698], ["Si", 0.5, 0.0, 0.2698], ["Si", 0.75, 0.25, 0.2698], ["Si", 0.5, 0.5, 0.2698], ["Si", 0.75, 0.75, 0.2698], ["Si", 0.125, 0.375, 0.2248], ["Si", 0.375, 0.125, 0.2248], ["Si", 0.125, 0.875, 0.2248], ["Si", 0.375, 0.625, 0.2248], ["Si", 0.625, 0.375, 0.2248], ["Si", 0.875, 0.125, 0.2248], ["Si", 0.625, 0.875, 0.2248], ["Si", 0.875, 0.625, 0.2248], ["Si", 0.0, 0.25, 0.1798], ["Si", 0.25, 0.0, 0.1798], ["Si", 0.0, 0.75, 0.1798], ["Si", 0.25, 0.5, 0.1798], ["Si", 0.5, 0.25, 0.1798], ["Si", 0.75, 0.0, 0.1798], ["Si", 0.5, 0.75, 0.1798], ["Si", 0.75, 0.5, 0.1798], ["Si", 0.125, 0.125, 0.1349], ["Si", 0.375, 0.375, 0.1349], ["Si", 0.125, 0.625, 0.1349], ["Si", 0.375, 0.875, 0.1349], ["Si", 0.625, 0.125, 0.1349], ["Si", 0.875, 0.375, 0.1349], ["Si", 0.625, 0.625, 0.1349], ["Si", 0.875, 0.875, 0.1349], ["Si", 0.9954, 0.0048, 0.0924], ["Si", 0.2515, 0.2484, 0.0897], ["Si", 0.9949, 0.5045, 0.0874], ["Si", 0.2481, 0.7527, 0.0886], ["Si", 0.4976, 0.0013, 0.0885], ["Si", 0.7423, 0.2587, 0.0901], ["Si", 0.4925, 0.5097, 0.0896], ["Si", 0.7533, 0.7449, 0.0886], ["Si", 0.1287, 0.3791, 0.0471], ["Si", 0.3713, 0.1242, 0.0407], ["Si", 0.1204, 0.8859, 0.0473], ["Si", 0.3723, 0.6336, 0.0407], ["Si", 0.6178, 0.3871, 0.0448], ["Si", 0.8713, 0.1328, 0.049], ["Si", 0.6277, 0.8739, 0.0466], ["Si", 0.8687, 0.6226, 0.0358], ["Si", 0.0158, 0.2375, 0.0058], ["Si", 0.2121, 0.024, 0.9956], ["Si", 0.9741, 0.7916, 0.0008], ["Si", 0.2621, 0.4841, 0.9983], ["Si", 0.475, 0.2825, 0.0], ["Si", 0.7706, 0.9872, 0.0049], ["Si", 0.5209, 0.7467, 0.996], ["Si", 0.7023, 0.5249, 0.9906], ["O", 0.083, 0.5739, 0.9087], ["Be", 0.8687, 0.1138, 0.768], ["Lu", 0.5641, 0.5667, 0.8989], ["N", 0.0448, 0.7491, 0.5539], ["O", 0.2972, 0.8756, 0.6336], ["N", 0.6028, 0.2249, 0.5888], ["Lu", 0.7317, 0.8735, 0.9149], ["Be", 0.3061, 0.9438, 0.5879], ["O", 0.0344, 0.5117, 0.5978], ["O", 0.1114, 0.3369, 0.8926], ["Lu", 0.9706, 0.8407, 0.6328], ["O", 0.1768, 0.9746, 0.5638], ["O", 0.6994, 0.0461, 0.9616], ["Lu", 0.6346, 0.3686, 0.5424], ["Lu", 0.0258, 0.9986, 0.9261], ["Be", 0.9942, 0.6791, 0.9164], ["Be", 0.7203, 0.2189, 0.6165], ["Lu", 0.4055, 0.271, 0.744], ["Lu", 0.4546, 0.3028, 0.6342], ["O", 0.3535, 0.4428, 0.7779], ["O", 0.5342, 0.4779, 0.6068], ["O", 0.7131, 0.4385, 0.9459], ["O", 0.29, 0.3499, 0.582], ["O", 0.4621, 0.5952, 0.8344], ["Lu", 0.1536, 0.8216, 0.7527], ["Be", 0.0097, 0.2819, 0.923], ["O", 0.3189, 0.7724, 0.7881], ["Lu", 0.6599, 0.4238, 0.7333], ["Lu", 0.1945, 0.385, 0.6463], ["N", 0.0414, 0.4429, 0.688], ["O", 0.482, 0.8432, 0.9554], ["O", 0.9507, 0.1422, 0.7209], ["O", 0.9319, 0.4906, 0.8513], ["O", 0.4361, 0.9897, 0.4914], ["Be", 0.9403, 0.7992, 0.5155], ["O", 0.7231, 0.2194, 0.8731], ["Lu", 0.68, 0.6998, 0.6849], ["Be", 0.0914, 0.5881, 0.6912], ["O", 0.3048, 0.7811, 0.7034], ["Lu", 0.927, 0.8595, 0.8248], ["O", 0.8336, 0.6929, 0.8086], ["Lu", 0.1904, 0.1736, 0.5525], ["Lu", 0.5673, 0.9868, 0.7516], ["O", 0.3344, 0.5295, 0.6635], ["Lu", 0.8968, 0.431, 0.6418], ["Lu", 0.4145, 0.6467, 0.6093], ["O", 0.8032, 0.7308, 0.6259], ["N", 0.4826, 0.4807, 0.5033], ["Lu", 0.9979, 0.585, 0.7906], ["O", 0.105, 0.1941, 0.6207], ["O", 0.586, 0.0044, 0.8831], ["Lu", 0.7033, 0.8074, 0.5683], ["Be", 0.2277, 0.4163, 0.7989], ["O", 0.5607, 0.6795, 0.5572], ["O", 0.8541, 0.9788, 0.8749], ["Be", 0.5503, 0.6111, 0.5159], ["Lu", 0.2871, 0.459, 0.5249], ["N", 0.1027, 0.1298, 0.9785], ["Lu", 0.7449, 0.2425, 0.9416], ["Be", 0.8353, 0.6107, 0.8585], ["Lu", 0.8434, 0.0638, 0.5289], ["O", 0.4516, 0.386, 0.8706], ["Be", 0.8027, 0.9319, 0.7307], ["O", 0.2471, 0.6231, 0.5679], ["O", 0.5352, 0.8687, 0.806], ["Be", 0.5303, 0.884, 0.8617], ["Be", 0.4718, 0.4488, 0.8194], ["O", 0.2776, 0.7867, 0.4974], ["N", 0.5873, 0.3575, 0.7961], ["Lu", 0.3105, 0.3195, 0.9112], ["O", 0.7066, 0.543, 0.8546], ["O", 0.1642, 0.5052, 0.8308], ["O", 0.4561, 0.1185, 0.7842], ["O", 0.1132, 0.6919, 0.6475], ["N", 0.7789, 0.2641, 0.5029], ["O", 0.4147, 0.8784, 0.5628], ["Be", 0.1156, 0.6363, 0.5978], ["O", 0.5706, 0.6022, 0.7371], ["Be", 0.1986, 0.8128, 0.666], ["O", 0.0844, 0.7516, 0.8212], ["O", 0.9489, 0.9177, 0.7571], ["N", 0.8517, 0.2226, 0.6365], ["O", 0.6063, 0.1385, 0.4613], ["O", 0.35, 0.0964, 0.596], ["Be", 0.9843, 0.9799, 0.7093], ["O", 0.058, 0.7651, 0.9537], ["O", 0.5498, 0.3042, 0.6961], ["O", 0.6197, 0.6289, 0.4676], ["Be", 0.8485, 0.1303, 0.8608], ["N", 0.3712, 0.8771, 0.8688], ["O", 0.1292, 0.0034, 0.8645], ["N", 0.9826, 0.9344, 0.501], ["N", 0.9837, 0.4333, 0.5017], ["O", 0.1668, 0.2924, 0.787], ["O", 0.6777, 0.9672, 0.5281], ["Lu", 0.5246, 0.1947, 0.8458], ["N", 0.2427, 0.9411, 0.9482], ["Be", 0.6684, 0.4985, 0.6183], ["O", 0.5212, 0.7733, 0.6521], ["N", 0.8129, 0.7271, 0.5087], ["Lu", 0.5266, 0.0495, 0.561], ["Be", 0.7807, 0.983, 0.6306], ["Lu", 0.7794, 0.3655, 0.8267], ["Be", 0.8743, 0.1227, 0.6774], ["Be", 0.5548, 0.9173, 0.652], ["O", 0.9388, 0.3123, 0.9664], ["Lu", 0.3453, 0.6045, 0.7311], ["Be", 0.3747, 0.8122, 0.9183], ["N", 0.2975, 0.248, 0.6832], ["Lu", 0.6266, 0.6873, 0.8041], ["N", 0.912, 0.1857, 0.8118], ["N", 0.8752, 0.8959, 0.9774], ["O", 0.7027, 0.8266, 0.7352], ["Lu", 0.0118, 0.3138, 0.7431], ["O", 0.7464, 0.0515, 0.757], ["Be", 0.2742, 0.9992, 0.88], ["O", 0.7257, 0.5073, 0.6657], ["N", 0.2882, 0.6944, 0.9242], ["N", 0.1312, 0.1183, 0.472], ["Lu", 0.9161, 0.5718, 0.5465], ["Be", 0.2019, 0.798, 0.9471], ["Lu", 0.4641, 0.0422, 0.9364], ["O", 0.8768, 0.7187, 0.8934], ["Be", 0.1768, 0.6971, 0.5289], ["N", 0.8495, 0.9719, 0.6771], ["Lu", 0.0931, 0.1868, 0.8421], ["N", 0.3634, 0.3733, 0.9794], ["N", 0.1532, 0.6053, 0.4771], ["O", 0.6106, 0.7625, 0.8764], ["N", 0.1311, 0.6314, 0.739], ["Be", 0.0672, 0.4735, 0.8718], ["O", 0.8676, 0.9643, 0.5891], ["O", 0.4723, 0.972, 0.6876], ["Be", 0.3919, 0.8535, 0.674], ["O", 0.2841, 0.2831, 0.4949], ["Be", 0.0832, 0.8962, 0.5413], ["O", 0.9462, 0.1715, 0.9012], ["Be", 0.3957, 0.8561, 0.8165], ["Be", 0.3748, 0.8793, 0.5151], ["Lu", 0.2312, 0.0777, 0.6568], ["O", 0.5417, 0.2244, 0.9553], ["Be", 0.1962, 0.59, 0.9388], ["O", 0.7664, 0.4731, 0.58], ["Be", 0.9197, 0.3074, 0.5162], ["Lu", 0.2646, 0.6789, 0.8494], ["N", 0.6114, 0.6402, 0.9712], ["N", 0.3457, 0.1392, 0.8881], ["Be", 0.9723, 0.1997, 0.6037], ["N", 0.1054, 0.925, 0.6855], ["O", 0.9763, 0.2136, 0.5518], ["O", 0.854, 0.4273, 0.7615], ["O", 0.6416, 0.9643, 0.6176]]}, "definitions": "The barrier for holes is the channel's valence edge less the insulator's, and that for electrons is the insulator's conduction edge less the channel's. By our own rule, the glass's valence edge passes over one filled level for every 20 anions, which in oxides usually puts it 0.2 to 0.7 eV under the highest, and with nitrogen can put it further. Its conduction edge passes over up to as many empty levels that are spread over fewer than ten atoms.", "run_times": ["r²SCAN and HSE06 on the channel's crystal in our DFT code (8 atoms): 26 s on 16 vCPUs (Intel Xeon).", "melt, quench and vibrations of the glass with PET-MAD, 6 runs (121 atoms): 2,492 to 4,053 s each on 4 vCPUs (AMD EPYC).", "r²SCAN relaxation of the glass in our DFT code, 6 runs (121 atoms): 238 to 1,007 s each on 16 vCPUs (AMD EPYC, Intel Xeon).", "levels of the glass in our DFT code, once with HSE06 and twice with dielectric-dependent PBE0, 6 runs (121 atoms): 530 to 794 s each on 16 vCPUs (AMD EPYC, Intel Xeon).", "melt and quench of the insulator on the channel with PET-MAD, 10 runs (240 atoms): 681 to 1,576 s each on 16 vCPUs (AMD EPYC, Intel Xeon).", "r²SCAN relaxation of the stack in our DFT code, 10 runs (240 atoms): 135 to 484 s each on 16 vCPUs (AMD EPYC, Intel Xeon)."]}